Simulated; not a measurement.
{"formula": "Bi4MgO8", "space_group": "P1", "property": "large polarons", "method": {"name": "r²SCAN, by Fröhlich's model and Feynman's solution of it, from the band masses, the Born charges and the vibrations at Γ", "program": "dft", "known_error": "In our tests on six simple semiconductors and halides, the electrons' coupling lay within 20% of the value that follows from measurements in five (listed by Devreese, arXiv:cond-mat/0004497) and was half of it in CuCl (whose measured phonon we took from memory), and holes, edges of d or f bands and compounds of Pb, Bi or Po weren't tested."}, "notes": ["Spin–orbit coupling is left out. Where an edge is made of the levels of Bi, other than s levels, it can change that carrier's mass severalfold, and the other values change with the mass.", "Masses are in electron masses, at the polar phonons' energy from each band edge, and α is the Fröhlich coupling. The model leaves out short-range forces, which can trap a carrier whatever its α.", "Here k is in the reciprocal vectors of the cell that is given.", "The remaining notes are on the crystal's structure and ground state.", "The gap in r²SCAN is typically 20 to 30% too narrow, by our tests."], "caution": "The crystal's structure or ground state is in some doubt; see the notes after the results.", "values": {"electron_frohlich_coupling": 2.14, "electron_polaron_binding_meV": 110, "electron_polaron_mass_m_e": 1.3, "hole_frohlich_coupling": null, "hole_polaron_binding_meV": null, "hole_polaron_mass_m_e": null, "mean_longitudinal_polar_phonon_meV": 50}, "structure": {"cell": {"a": 5.727, "b": 6.18, "c": 6.468, "alpha": 107.2, "beta": 89.02, "gamma": 111.44}, "sites": [["Bi", "1a", 0, 0, 0], ["Bi", "1a", 0.2276, 0.4653, 0.6686], ["Bi", "1a", 0.4481, 0.9224, 0.2748], ["Bi", "1a", 0.7854, 0.5751, 0.418], ["Mg", "1a", 0.6563, 0.3473, 0.9085], ["O", "1a", 0.2316, 0.7715, 0.9631], ["O", "1a", 0.1725, 0.678, 0.4337], ["O", "1a", 0.2148, 0.144, 0.3088], ["O", "1a", 0.2825, 0.2472, 0.8786], ["O", "1a", 0.7888, 0.8629, 0.7025], ["O", "1a", 0.7382, 0.7039, 0.0953], ["O", "1a", 0.8313, 0.3641, 0.6438], ["O", "1a", 0.7713, 0.2083, 0.1083]], "relaxed_in": "r²SCAN", "starting_structure": "a calculated one from the Materials Project"}, "ground_state": {"method": "r²SCAN", "program": "dft", "energy_above_hull_meV_per_atom": 101, "magnetic_order": "none"}, "notes_on_the_results": {"notes": ["ε∞ is 5.92 and ε₀ is 23.4, and 1/ε∞ − 1/ε₀, as a mean over directions, is 0.126. The longitudinal polar modes that screen most lie between 21 and 79 meV. One mean stands for them only roughly.", "Electrons, at a point near k = (0.17, 0.05, 0.41): the conductivity mass is 0.72, and α uses ⟨√m⟩² = 0.95. Summed over the polar modes, α is 2.14, and with a mean phonon of 50 meV the length √(ħ/2mω) is 9.0 Å. The polaron is bound by 110 meV, and its mass is 1.3. With the band's anisotropy, the coupling is taken to add to the polaron's mass as α = 2.80 would in a round band. By direction and band, the masses run from about 0.33 to 4.2 or more, so one mass stands for them only roughly.", "Holes, at a point near k = (−0.21, 0.06, 0.43): the conductivity mass is 0.93, and α uses ⟨√m⟩² = 1.2. Summed over the polar modes, α is 2.44, and with a mean phonon of 50 meV the length √(ħ/2mω) is 7.9 Å. The polaron is bound by 126 meV, and its mass is 1.8. With the band's anisotropy, the coupling is taken to add to the polaron's mass as α = 3.21 would in a round band. By direction and band, the masses run from about 0.40 to 4.4 or more, so one mass stands for them only roughly. None of these numbers for the holes counts as a value, since in r²SCAN another valley at the zone-boundary point k = (0, 0.5, 0), or a flat stretch of the band, lies within 0.05 eV of their edge, and the model leaves that out.", "The remaining notes are on the crystal's structure and ground state.", "The crystal's relaxation moved far from the starting structure.", "Another structure of this formula, one from the Materials Project in space group P-1, lies 12 meV per atom below the crystal."]}, "run_times": {"this_property": ["r²SCAN DFPT Γ-point phonons, permittivity and Born charges with their ground state (13 atoms, 80 k-points, further k-points of its own for the field's response): 4.3 min on 16 vCPUs (Intel Xeon).", "r²SCAN single point with band energies, 2 runs (13 atoms, 48 k-points, bands at 393 k-points): 37 s each on 16 vCPUs (Intel Xeon).", "r²SCAN single point with band energies, 5 runs (13 atoms, 48 k-points): from 13 s (bands at 1 k-point) to 23 s (bands at 22 k-points) on 4 vCPUs (Intel Xeon), summing to 85 s.", "Together these used 94 vCPU-minutes."]}}